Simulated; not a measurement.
{"formula": "CaNi5Sn3", "space_group": "Cmcm", "property": "optical response and colour of a metal", "method": {"name": "r²SCAN", "program": "dft", "known_error": "In our tests on 21 metals, its reflectance near 633 nm missed the measured one by 4 percentage points in the median, but by 19 to 28 in copper, TiN and AuAl₂, and in an earlier test by 38 in VN."}, "notes": ["The spectrum is that of independent particles, without local fields or spin–orbit coupling. The free electrons' damping isn't calculated, but taken as 0.1 eV. The transitions between bands are smeared by 0.1 eV, and their lifetimes, which would smooth peaks and dips, are left out.", "A reflectance is a flat surface's at normal incidence, and the colour is that of its mirror reflection in daylight. They and ε are means over polarisations. The film is free-standing and has that mean ε, and the sunlight is AM1.5G. The sphere is far smaller than the wavelength, and a value for a range is a mean over photon energy.", "The lowest plasmon is taken as the first energy at which ε₁ rises through zero with an ε₂ under 2, or under 5 if that zero is sharp. The strongest peak of energy loss can lie far higher. Over 8 eV ε₁ often grazes zero, so the plasmon can be many eV wide, and another zero could have counted. Its energy hasn't been tested against measurement."], "caution": "The crystal's structure or ground state is in some doubt; see the notes after the results.", "structure": {"cell": {"a": 4.086, "b": 13.086, "c": 11.552}, "sites": [["Ca", "4c", 0, 0.2374, 0.25], ["Ni", "4a", 0, 0, 0], ["Ni", "8f", 0, 0.1787, 0.568], ["Ni", "8f", 0, 0.4515, 0.1317], ["Sn", "4c", 0, 0.9386, 0.25], ["Sn", "8f", 0, 0.3678, 0.5604]], "relaxed_in": "r²SCAN", "starting_structure": "a guess, made by putting other elements into a known structure and scaling its cell"}, "values": {"unscreened_plasma_energy_of_free_electrons_eV": 3.12, "least_unscreened_plasma_energy_over_polarisations_eV": 2.44, "polarisation_of_plasmon_and_onset": "along a", "lowest_plasmon_eV": 14.46, "interband_onset_eV": null, "reflectance_percent": {"450 nm": 44, "550 nm": 49, "633 nm": 55, "650 nm": 55}, "permittivity_at_633_nm": {"ε1": -3.9, "ε2": 15}, "interband_ε2": {"0.5 eV": 82, "0.75 eV": 42, "1 eV": 31, "1.25 eV": 26, "1.5 eV": 20, "2 eV": 14, "3 eV": 9.4, "5 eV": 7.5}, "plasmonic_quality_−ε1/ε2_at_633_nm": 0.27, "colour_CIELAB": {"L*": 76, "a*": 2, "b*": 7, "C*": 7}, "sunlight_absorbed_by_an_opaque_piece_percent": 42, "daylight_through_a_10_nm_film_percent": 34, "width_of_hyperbolic_range_eV": 0.0, "absorption_of_a_small_sphere_in_water_um2_per_um3": {"400 to 700 nm": 22, "700 to 1350 nm": 6.3}, "mean_interband_ε2_from_800_to_2500_nm": 36}, "ground_state": {"method": "r²SCAN", "program": "dft", "energy_above_hull_meV_per_atom": 85, "magnetic_order": "none"}, "notes_on_the_results": {"notes": ["The free electrons' plasma energy is 3.12 eV (3.8 along a, 3.0 along b and 2.4 along c). The plasmon is given for light polarised along a, where the crystal conducts best. That polarisation's ε₁ first rises through zero at 3.14 eV, but with an ε₂ of 9.5 that is too damped to count as a plasmon. The lowest zero that is sharp, or has little loss, is the plasmon at 14.46 eV.", "For light polarised along a, the ε₂ of the transitions between bands is already over 1 at 0.3 eV, the lowest energy that is looked at, so no onset is given. A clear window, in which it stays under 1 just above the plasmon, is looked for only where the plasmon lies under 5 eV.", "At 633 nm, depending on the polarisation, it reflects 54% along a, 56% along b and 54% along c, a contrast of 3 points by the unrounded values.", "The absorption of a small sphere of it in water has no strong, clear peak between 0.5 and 5 eV, but rises to 65 μm² per μm³ by 5 eV. The sphere's plasmon needs ε₁ near −3.5 and a small ε₂.", "From 4.06 eV to 4.75 eV, ε₁ is negative for one polarisation and positive for another, and that is the widest of several such stretches. But to count as hyperbolic it has to be larger in size than ε₂ in both, and no such range is 0.05 eV wide. Within that stretch it comes nearest at 4.53 eV, where ε is 0.70 + 8.8i along a, −0.61 + 8.2i along b and 0.14 + 8.9i along c.", "The remaining notes are on the crystal's structure and ground state.", "The crystal's relaxation moved far from the starting structure."]}, "run_times": {"this_property": ["r²SCAN single point with independent-particle optics (18 atoms, 192 k-points, 296 bands, k·p interpolation between the k-points): 3.6 min on 16 vCPUs (Intel Xeon)."]}}